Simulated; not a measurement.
{"formula": "CaCu4Al6", "space_group": "P-6m2", "property": "electric field gradients and quadrupole couplings", "method": {"name": "r²SCAN", "program": "dft", "known_error": "In our tests on 74 crystals, 83 quadrupole couplings of various elements lay typically 10% from the measured ones, and within 25% four times in five, though small ones can be far off."}, "notes": ["The gradients are for atoms at rest. Vzz is the tensor's principal value of largest size. A coupling is the size of eQVzz/h, for the isotope's tabulated quadrupole moment Q (Stone, IAEA, INDC(NDS)-0833, 2021). A site's number counts its element's sites in the structure's order."], "caution": "Some of these results are doubtful; see the notes after them.", "values": {"sites": {"Ca": {"Vzz_1e21_V_per_m2": -1.37, "asymmetry": 0.0, "isotope": "43Ca", "quadrupole_coupling_size_MHz": 1.35, "highest_NQR_line_MHz": 0.29}, "Cu1": {"Vzz_1e21_V_per_m2": -0.44, "asymmetry": 0.0, "Vzz_axis": "along c", "isotope": "63Cu", "quadrupole_coupling_size_MHz": 2.31, "highest_NQR_line_MHz": 1.16}, "Cu2": {"Vzz_1e21_V_per_m2": -1.66, "asymmetry": 0.37, "Vzz_axis": "at right angles to c", "isotope": "63Cu", "quadrupole_coupling_size_MHz": 8.86, "highest_NQR_line_MHz": 4.53}, "Al1": {"Vzz_1e21_V_per_m2": 0.74, "asymmetry": 0.88, "isotope": "27Al", "quadrupole_coupling_size_MHz": 2.62, "highest_NQR_line_MHz": 0.707}, "Al2": {"Vzz_1e21_V_per_m2": -0.58, "asymmetry": 1.0, "isotope": "27Al", "quadrupole_coupling_size_MHz": 2.07, "highest_NQR_line_MHz": 0.547}}}, "structure": {"cell": {"a": 7.019, "c": 4.003}, "sites": [["Ca", "1a", 0, 0, 0], ["Cu", "1c", "1/3", "2/3", 0], ["Cu", "3k", 0.7904, 0.2096, 0.5], ["Al", "3j", 0.534, 0.466, 0], ["Al", "3k", 0.2016, 0.7984, 0.5]], "relaxed_in": "r²SCAN", "starting_structure": "a calculated one from the Alexandria database"}, "ground_state": {"method": "r²SCAN", "program": "dft", "energy_above_hull_meV_per_atom": 21, "magnetic_order": "none"}, "notes_on_the_results": {"notes": ["At Cu2, a coarser mesh of k-points changes the gradient by 12%.", "By Löwdin's projections, Cu1's d orbitals hold 9.67 electrons, and dxy + dx²−y² − (dxz + dyz)/2 − dz² is +0.01, with z along the axis of Vzz; Cu2's d orbitals hold 9.71 electrons, and dxy + dx²−y² − (dxz + dyz)/2 − dz² is −0.03, with z along the axis of Vzz. These counts move charge from anions to cations, so they compare only between sites with like neighbours, and to about 0.03 electron. A positive imbalance makes Vzz more positive, but uneven p orbitals, which aren't counted, often outweigh it.", "At Ca, Al1 and Al2, a coarser mesh of k-points may change the gradient by up to a quarter, or by 0.04 × 10²¹ V/m² where it is small.", "Where the asymmetry is near 1, Vzz's sign and axis say little."]}, "run_times": {"this_property": ["r²SCAN single point with electric field gradients, 2 runs (11 atoms): 27 s (588 k-points) and 48 s (1,296 k-points) on 4 vCPUs (AMD EPYC).", "r²SCAN single point (11 atoms, 637 k-points): 28 s on 4 vCPUs (AMD EPYC).", "Together these used 6.9 vCPU-minutes."]}}